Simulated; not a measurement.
{"fragment": "Mo(NH2)I", "formula": "MoH2NI", "face": "β-Mo₂N(001)", "about": "Part of a network of reactions for the thermal atomic layer deposition of Mo2N on itself. The slab was cut from the crystal at rev-vdW-DF2's lattice (a = 4.244, c = 7.987 Å), and is 10.3 Å thick, with its lowest 67% of atoms held and Mo and N outermost. In rev-vdW-DF2 it had the lowest surface energy of 12 endings with the film's own formula, of 8 low-index faces that aren't polar, each in its smallest cell. In rev-vdW-DF2's tests of this slab with Cl, CO and an adatom, a finer k-mesh than the energies' moved an energy of adsorption by up to 0.03 eV (1.3%), a wider cell (where the site was the same) by 0.01 eV (0.4%), and more held layers by 0.01 eV (0.6%), where the percentages are of those energies' mean size. In rev-vdW-DF2 3.5% of the bulk crystal's phonon modes are imaginary, down to 125i cm⁻¹, so it may distort, though this slab didn't. By that functional's static energies this ending would take up more N wherever the film is stable, so a lone fragment here binds to a face that would probably be partly covered. Vibrations are taken on a rigid slab, so by the reduced mass the stretch of a bond to one of its N, other than H's, can be a quarter or more too low. The film is taken to be this form of the crystal, though it may grow in another, or be amorphous.", "method": "Plane-wave PAW DFT. rev-vdW-DF2 made the structures and vibrations, from starts that learned potentials proposed, and r²SCAN+rVV10, optB88-vdW and RPBE are single points on those structures. optB88-vdW is close kin to rev-vdW-DF2, so their agreement shows little, and RPBE has no dispersion, so it binds large fragments too weakly. A star marks what is adsorbed. Each fragment is alone in its cell on a clean face, where a film that grows is crowded and rough. Energies are electronic, with no zero-point energy unless they say so. The slab is Mo72N36, with its lowest 72 atoms held, in a cell of 1.08 nm² by 25 Å, with a dipole correction. Its k-mesh is 2×2 shifted for structures and 3×3 shifted for energies, which are extrapolated from a Gaussian smearing of 0.2 eV. Each energy had a search for lower electronic states. rev-vdW-DF2's also tested for a magnet, and the other methods have spin only where it found one. Free molecules and solids were relaxed in rev-vdW-DF2 too, in cells and meshes of their own, and each method has one cutoff for them and the slab. Atoms count as bonded within 1.22 times the sum of their covalent radii plus 0.1 Å, and hollows of different stacking aren't told apart. Wavenumbers are with the slab held still, so by the reduced mass the stretch of a bond to one of its atoms is too low, by up to about half where that atom is much the lighter.", "search": "The learned potential PET-MAD relaxed 112 starts, which were made by docking it at random sites. It then tried 64 changes to the lowest. Another learned potential relaxed 144 more starts. DFT relaxed 4 of the proposed structures.", "known_errors": ["Against 9 binding energies of H, O and small molecules on Ru, Rh and Ir, derived from measurements, the mean absolute error was 0.33 eV (29% of the mean size) in rev-vdW-DF2, 0.49 (43%) in r²SCAN+rVV10, 0.33 (29%) in optB88-vdW and 0.29 (25%) in RPBE. In rev-vdW-DF2, all of them were too strong. RPBE's error is mostly that of NH₃ and two alkanes, which it binds too weakly or not at all. In rev-vdW-DF2, 7 differences between them of over 0.2 eV (0.61 on average) were 25% off, and 100% had the right sign. So rev-vdW-DF2 missed our pass mark (0.2 eV and 25%, with differences under 50% off and 85% right in sign). Trends between faces are barely tested. No measured case had a halogen, a precursor or a large ligand, or was on Mo or a compound.", "In all 26 whole reactions that were checked against tabulated enthalpies (of metal halides, carbonyls and RuO₄), all four methods put the way from the gaseous precursor to the film too far uphill, by a mean 1.6 to 1.9 eV a molecule (47% to 57% of the mean size). Their spread doesn't show this error, and how it's shared among the steps is unknown.", "A random 75 early fragments were searched again, about three times as hard and from another seed. In rev-vdW-DF2 that found a state over 0.1 eV lower (3% of a mean formation energy) in 6 of them, by at most 0.8 eV. The larger ones among them had had about 50 to 65 starts on PET-MAD, where later ones have 112."], "first_starts_that_became_something_else_on_PET-MAD": {"Mo(NH2)* + I*": 9}, "formation_energy_eV": {"reaction": "Mo(solid) + HI(g) + NH3(g) → Mo(NH2)I* + H2(g)", "rev-vdW-DF2": -2.3, "r²SCAN+rVV10": -2.5, "optB88-vdW": -2.5, "RPBE": -1.26, "range": "1.24 eV, 58% of their mean size (0.20 eV without RPBE)", "signs": "agree"}, "in_rev-vdW-DF2": {"bonded": "Mo to 4 Mo; I to 1 Mo; N to 1 Mo", "bonds_to_the_slab_Å": {"Mo1–Mo(s)": [2.27, 2.82, 2.85, 3.07], "I2–Mo(s)": [2.85], "N3–Mo(s)": [2.16]}, "own_bonds_Å": {"Mo1–I2": 2.77, "Mo1–N3": 2.09, "N3–H4": 1.03, "N3–H5": 1.03}, "bader_charge_e": -0.45, "bader_charges_e": {"Mo1": 0.49, "I2": -0.46, "N3": -1.19, "H4": 0.36, "H5": 0.35}, "work_function_eV": {"clean": 4.15, "with_it": 3.86}, "d_band_centre_of_the_bonded_atoms_when_clean_eV": -0.3, "largest_move_of_a_slab_atom_Å": 0.34, "wavenumbers_cm-1": "40 57 102 112 171 190 221 390 514 602 691 707 1473 3313 3403", "poses_and_their_eV_above_it_on_the_structures_mesh": [["Mo to 4 Mo; I to 1 Mo; N to 1 Mo", 0.0], ["Mo to 4 Mo; I to 1 Mo; N to 1 Mo", 0.1]], "structure_Å": "Mo1 0.00 0.00 1.63; I2 -1.92 1.79 2.52; N3 1.23 -1.66 1.95; H4 0.84 -2.45 2.46; H5 2.18 -1.47 2.30; Mo(s) -1.69 -1.74 -0.26; Mo(s) 1.11 1.04 -0.05; Mo(s) -1.81 1.10 -0.23; Mo(s) 1.16 -1.85 -0.20"}, "doubts": ["Some of these results are doubtful; see the notes after them."], "notes_on_the_results": {"doubts": ["It had the program's warning on its electronic state: density in vacuum."]}, "run_times": ["a search for a fragment's poses with the learned potential PET-MAD (113 atoms): 595 s on 16 vCPUs (Intel Xeon).", "relaxations with a learned potential, and not DFT (113 atoms): 18 s on one shared H100.", "rev-vdW-DF2 relaxation of a slab, 5 runs (108 to 113 atoms): 56 to 485 s each on 16 vCPUs (AMD EPYC, Intel Xeon).", "rev-vdW-DF2 single point on a slab, with a search for lower electronic states, 3 runs (108 to 113 atoms): 35 to 573 s each on 16 vCPUs (AMD EPYC, Intel Xeon).", "r²SCAN+rVV10 single point on a slab, with a search for lower electronic states, 2 runs (108 to 113 atoms): 332 to 417 s each on 16 vCPUs (Intel Xeon).", "optB88-vdW single point on a slab, with a search for lower electronic states, 2 runs (108 to 113 atoms): 112 to 247 s each on 16 vCPUs (Intel Xeon).", "RPBE single point on a slab, with a search for lower electronic states, 2 runs (108 to 113 atoms): 73 to 180 s each on 16 vCPUs (Intel Xeon).", "rev-vdW-DF2 force constants of an adsorbate by finite differences in the DFT code (113 atoms): 1,793 s on 16 vCPUs (Intel Xeon)."]}